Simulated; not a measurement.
{"formula": "CaMn4S8", "space_group": "R-3m", "property": "magnetocrystalline anisotropy and orbital moments", "method": {"name": "r²SCAN with spin–orbit coupling, in the projected form, by second variation, summed by tetrahedra, without the spins' canting", "program": "dft", "known_error": "On 20 ferromagnetic metals in our tests, given their measured structures and orders, it had the measured easy direction for 16 and the anisotropy constant within a factor of two for 10, but another order can reverse its sign. r²SCAN has no unique form for spins that can tilt. On 60 random magnets with small cells, in the DFT code but with smearing, older PAW data and coarser k-meshes, the spin–orbit part in its multicollinear form, which we trust less, differed from the projected form's by a median of 21%, and had the other sign for 6."}, "notes": ["The anisotropy is for 0 K, and includes the dipolar energy. We haven't tested the orbital moments against measurements.", "The remaining notes are on the crystal's structure and ground state.", "Without a U, r²SCAN can turn an insulating sulfide or selenide with moments into a metal, as r²SCAN did GaV₄S₈ in our tests, though most such metals had no gap in HSE06 either.", "r²SCAN can give a metal moments that are too large, or that the real one lacks, and can choose the wrong order."], "caution": "The crystal's structure or ground state is in some doubt; see the notes after the results.", "values": {"anisotropy_constant_MJ_per_m3": 0.031, "anisotropy_energy_meV_per_magnetic_atom": 0.013, "easy_axis": "c", "direction_is_clear_of_the_k_point_error": true, "spin_magnetisation_T": 0.19, "orbital_moments_μB": {"spins along c": {"Mn1": 0.001, "Mn2": 0.004}, "spins along a": {"Mn1": 0.003, "Mn2": 0.003}}}, "structure": {"cell": {"a": 7.157, "c": 17.964}, "sites": [["Ca", "3a", 0, 0, 0], ["Mn", "3b", 0, 0, 0.5], ["Mn", "9e", 0.5, 0, 0], ["S", "6c", 0, 0, 0.2634], ["S", "18h", 0.1495, 0.8505, 0.5912]], "relaxed_in": "r²SCAN", "starting_structure": "a calculated one from the Materials Project"}, "ground_state": {"method": "r²SCAN", "program": "dft", "energy_above_hull_meV_per_atom": 98, "magnetic_order": "ferrimagnetic"}, "notes_on_the_results": {"notes": ["In the calculated order, spins are parallel out to 3.58 Å, and opposed in all of the Mn1–Mn2 pairs at 3.64 Å. An element's sites are numbered as they come in the structure. The real crystal's pattern can be another.", "Spin–orbit coupling is added to the collinear state by second variation. In r²SCAN the spin moments within atomic spheres are Mn1 −4.07, Mn2 3.14, S1 −0.17, S2 −0.11 μB.", "The easy axis is c. Spins at right angles to it, along a, cost 0.0128 meV per magnetic atom more, so K = 0.0309 MJ/m³, to within about 0.0036 from the k-points and how they are summed.", "In meV per magnetic atom, the energy along a less that along c is made of +0.061 from spin–orbit coupling in second variation with smearing, +0.003 from removing the smearing and −0.051 from the dipolar fields between the atoms (without a sample's shape). Half the change in each element's spin–orbit energy is Ca +0.001, Mn +0.051, S +0.010. That splits what two elements cause together equally between them, and would add up to the first part if second order were exact.", "Orbital moments are means over a site's atoms, projected on orthogonalised (Löwdin) atomic orbitals, in second variation, and positive where parallel to the atom's spin.", "The anisotropy field 2|K|/M would be 0.41 T and the hardness 1.03, but no field, magnetic hardness or energy product is given as a value where μ₀M is under 0.2 T.", "The dipolar part is summed over the spin density of the run without spin–orbit coupling. It leaves out each atom's field on itself, taking an atom to be all the points that lie nearest to it.", "In its projected form, r²SCAN sees the spin density only along the direction that is being tested, so a tilt of the spins away from that direction has no exchange field. Symmetry lets the spins cant when they lie along some of these directions. The projected form leaves out the energy of that canting, which can exceed the whole anisotropy, and reverse its sign.", "The finest k-mesh has 1,568 points. The directions' energies are summed on it by tetrahedra, which have no smearing but converge more slowly with the k-mesh. The density, the spin and orbital moments and the elements' shares have a Gaussian smearing of 0.1 eV. The PAW data and the cutoff, of 528 eV, are the defaults of the DFT code.", "The remaining notes are on the crystal's structure and ground state.", "Another structure of this formula, one from the Materials Project in space group R-3m too but with its atoms arranged differently, lies 55 meV per atom below the crystal.", "The Mn ions lie on a symmetry axis and, by a rough count from the net moment, may have their d level partly filled, and no run started from a Jahn–Teller distortion that alternates from ion to ion. So r²SCAN could have missed a gap that needs such a distortion, or an order of the orbitals or charges."]}, "run_times": {"this_property": ["r²SCAN single point (13 atoms, 196 k-points, spin-polarised): 32 s on 4 vCPUs (Intel Xeon).", "NumPy and SciPy, dipolar sum over the spin density: 13 s on 4 vCPUs (Intel Xeon).", "r²SCAN single point with force-theorem magnetic anisotropy, continued from the converged state (13 atoms, 196 k-points, 1,568-point k-mesh for the non-self-consistent bands, spin-polarised): 4.0 min on 4 vCPUs (Intel Xeon).", "Together these used 19 vCPU-minutes."]}}